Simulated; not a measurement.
{"series": "Selective deposition: CoCp(CO)₂ [dicarbonyl(cyclopentadienyl)cobalt], with no inhibitor, on two surfaces. The first is each member in turn, and the second is amorphous SiO₂ with 4.1 OH per nm²", "what_changes": "the first surface", "about": "These values are gathered from the members' own records, and the series may have further members that aren't given here. A pair of members is compared in the methods that have both. The methods disagree on it if two put it in opposite orders, each by more than any stated margin, and it's otherwise too close to tell if one is within that margin. Signs are counted likewise. A percentage is null where the mean size is within the margin. Agreement between methods doesn't show that they're right.", "quantities": [{"quantity": "log₁₀ of the precursor's uptake on the first surface over that on the second, at 250 °C", "methods_and_checks": ["Plane-wave PAW DFT, on periodic slabs. Learned potentials quenched any glass and proposed the poses and paths, and r²SCAN+rVV10 refined the lowest, so it gives the structures, bond lengths and charges. The other functionals' energies are single points on those structures, with hybrids only where the slab has a gap. A lower pose or path may exist, and only a few sorts of first reaction were searched. Rates are by transition-state theory, with the precursor at 10 Pa, and some vibrations only estimated. They can't exceed the collisions, so methods that reach that limit agree whatever their barriers. The precursor's uptake is how often an empty site gains it for at least a second. Where the bound molecule stays that long, every collision is assumed to count, less any that a calculated saddle before that state turns back. Otherwise it's the collisions times the chance of its likeliest reaction that leaves its central atom there. It has a range where a product can fall back or carry that atom off, or where the whole molecule, if it ignored its neighbours, would fill most sites but leaves within a second, as the further step that uses that state up takes a second or no time. Where r²SCAN+rVV10 has a by-product leave within that second, its calculated exit is the further step, and gives no range. A method that gives a member such a range has no value for it, so the tallies leave it out, and can overstate the agreement. An H that splits off on a metal is assumed not to return. rev-vdW-DF2 and optB88-vdW are close kin, so their agreement shows little. A star marks what is bound to the surface, and ·H a molecule or ligand that has taken up a hydrogen. This method's transition states missed our check against measurements: r²SCAN+rVV10 put 18 of 19, mostly of small molecules on silicon and metals, lower against the gas than experiments do, and was off by 0.38 eV on average (76% of their mean size, or 3.7 decades in a rate at 250 °C), and rev-vdW-DF2 by 0.30 eV (59%). A second check judged r²SCAN+rVV10's mean errors by pass marks that we fixed beforehand. Its measurements are mostly of small molecules, and its desorptions mostly of weakly bound ones, near 200 K. The 55 free-energy barriers to desorption from metals were 22% off, mostly too high, which passes, but is no better than guessing one value for all (rev-vdW-DF2 was 30% off, mostly too low, and misses). Without Au and Ag r²SCAN+rVV10's error is 32%, which would miss. The 31 on bare oxides and graphite were 18% off, which passes (rev-vdW-DF2 was 29% off, and misses). The 20 prefactors of desorption were 1.5 decades off, mostly too high, which only just passes, but is no better than guessing one value for all. The 16 free-energy barriers to a first reaction on metals were 26% off, mostly too low, which misses (rev-vdW-DF2 was 26% off, mostly too low, and misses). The 14 free-energy barriers to a layer's decomposition on metals were 51% off, mostly too high, which misses, and is no better than guessing one value for all (rev-vdW-DF2 was 50% off, and misses). The worst was four times too high, in a perfect layer that left its fragments no free site, and 3 more layers gave no value. The 10 chances that a precursor reacts at a collision were 4.2 decades off, too high in 8, which misses, and is no better than guessing one value for all (rev-vdW-DF2 was 4.0 decades off, too high in 8, and misses). About half of those references are our estimates from the dose that saturates a face, whereas the calculation is for its best site. The 12 chances that H₂ or CH₄ reacts at a collision with a metal were 1.6 decades off, too high in 12, which passes (rev-vdW-DF2 was 1.0 decades off, too high in 10, and passes). The 43 full layers' densities were 27% off, which misses. On metals the outcome was right for 42 of 43 molecules that react on heating, and 18 of 27 that leave whole, which misses. Another 5 of its slowest cases hadn't ended. No rate was checked for a precursor of Mo, Ru or Hf, on a native oxide, or for any precursor on a layer. Such calculations failed our test of whether they predict a measured selectivity. A kinetic rule, which we fixed beforehand, turned their energies into a call of growth on one surface, on the other, or with no selectivity. It was right for 22 of 50 published cases (44%), where always saying “no selectivity” is right for 25. Of the 25 selective cases it got 6 and had 3 backwards, and it called 9 of the other 25 selective. Where all the functionals agreed it was right for 19 of 38. On 24 further cases it got 11, as does that same guess. This tests the slabs, the energies and that rule together, and says nothing of any one energy's accuracy. The simpler comparisons of rates that are given here weren't tested themselves, and neither they nor the methods' agreement should be read as a forecast of whether or where a film grows. Each surface is one small, ideal patch, which is taken to stay as it is. A rate is that of the most reactive site that was found, however scarce, so a face with few such sites can seem as reactive as one with many. Steps, grain boundaries, dirt, later reactions, the precursor's decomposition in the gas and the growth of nuclei are left out, so a ratio of first steps' rates isn't a film's selectivity."], "members": [{"member": "Cu₂O(100) with 5.6 bridging OH per nm² (a model of copper's native oxide)", "note": "By r²SCAN+rVV10, on oxidised Cu the precursor is taken up by reacting (CoCp(CO)₂ → C₇H₄CoO₂* + H*, by C–H scission), at about 10^-6 s⁻¹. On oxidised Cu that reaction may have an easier way than the one that is given, so the rate may be too low. On oxidised Cu a reaction whose path wasn't found could be faster. On SiO₂ the precursor is taken up by reacting (O–H* + CoCp(CO)₂ → O–Co(CO)₂* + CpH), at under 10^-10 s⁻¹. On SiO₂ that reaction may have an easier way than the one that is given, so the rate may be too low. Its calculated uptake is at least tenfold faster on oxidised Cu by all 4 methods. It's under 10^-4 s⁻¹ on both by all 4 methods. Its binding on oxidised Cu has these doubts. No result was reached for scission of its Co–C₅H₅ bond, which might be fast. Its reaction on oxidised Cu has these doubts. Its reaction energy is that of a lower form of the product, to which no way was calculated. Its reaction on SiO₂ has these doubts. Another proposed path, which might be lower, came to nothing in DFT.", "rev-vdW-DF2": 4.4, "optB88-vdW": 2.2, "HSE06-D3(BJ)": 5.0}, {"member": "TiN(111), with a full layer of O in the places of the next N, and H on one O in three", "note": "By r²SCAN+rVV10, on oxidised TiN the precursor is taken up by reacting (O–H* + CoCp(CO)₂ → O–Co(CO)₂* + CpH), at very roughly 10^-1 s⁻¹. On oxidised TiN the top is approximate, so the rate is rough. On oxidised TiN that reaction may have an easier way than the one that is given, so the rate may be too low. On SiO₂ the precursor is taken up by reacting (O–H* + CoCp(CO)₂ → O–Co(CO)₂* + CpH), at under 10^-10 s⁻¹. On SiO₂ that reaction may have an easier way than the one that is given, so the rate may be too low. Its calculated uptake is at least tenfold faster on oxidised TiN by all 3 methods. It's under 10^-4 s⁻¹ on both by rev-vdW-DF2. Its reaction on oxidised TiN has these doubts. Its top is the highest structure on the lowest way through all that DFT's search calculated, and may be no true saddle. Its reaction on SiO₂ has these doubts. Another proposed path, which might be lower, came to nothing in DFT. Our oxidised TiN ends in a closed, ordered layer, in which each O is bonded to three Ti, with no terminal OH or open Ti. In r²SCAN+rVV10 at 250 °C, eight inhibitors reacted 3 to 26 decades more slowly on it than on our amorphous TiO₂, so a real, disordered oxide on TiN may be far more reactive.", "rev-vdW-DF2": 6.9, "optB88-vdW": 6.1}, {"member": "a disordered RuO₂ layer on Ru(0001), with 3.8 OH per nm² (a model of ruthenium's native oxide)", "note": "By r²SCAN+rVV10, on oxidised Ru the precursor is taken up by reacting (CoCp(CO)₂ → CoC₇H₅O₂*, with new covalent bonds (one of its paths)), at about 10^4 s⁻¹. On oxidised Ru DFT didn't search for a barrier on the way to that path's start, so the rate may be too high. On SiO₂ the precursor is taken up by reacting (O–H* + CoCp(CO)₂ → O–Co(CO)₂* + CpH), at under 10^-10 s⁻¹. On SiO₂ that reaction may have an easier way than the one that is given, so the rate may be too low. Its calculated uptake is at least tenfold faster on oxidised Ru by all 3 methods. Its binding on oxidised Ru has these doubts. The bound molecule is an ion, with a Bader charge of +0.8 e and no bond to the face. Its periodic images repel it, so a lone one would bind more strongly. Its reaction on SiO₂ has these doubts. Another proposed path, which might be lower, came to nothing in DFT."}, {"member": "bare Co(0001)", "note": "By r²SCAN+rVV10, on Co(0001) the precursor binds by 2.7 eV and stays, and is assumed to be taken up at every collision, which is an upper limit, as any barrier on its way in is left out. On SiO₂ the precursor is taken up by reacting (O–H* + CoCp(CO)₂ → O–Co(CO)₂* + CpH), at under 10^-10 s⁻¹. On SiO₂ that reaction may have an easier way than the one that is given, so the rate may be too low. Its calculated uptake is at least tenfold faster on Co(0001) by all 3 methods. Its reaction on SiO₂ has these doubts. Another proposed path, which might be lower, came to nothing in DFT.", "rev-vdW-DF2": 15.8, "optB88-vdW": 12.3}, {"member": "bare Cu(111)", "note": "By r²SCAN+rVV10, on Cu(111) the precursor is taken up by reacting (CoCp(CO)₂ → C₇H₄CoO₂* + H*, by C–H scission), at about 10^2 s⁻¹, or at about 10^4 s⁻¹ if the product of another path (CoCp(CO)₂ → Co(C₅H₅)(CO)* + CO*), which can fall back, is used up at once. On Cu(111) that holds only if the H that it loses doesn't return. On SiO₂ the precursor is taken up by reacting (O–H* + CoCp(CO)₂ → O–Co(CO)₂* + CpH), at under 10^-10 s⁻¹. On SiO₂ that reaction may have an easier way than the one that is given, so the rate may be too low. Its calculated uptake is at least tenfold faster on Cu(111) by all 3 methods. Its binding on Cu(111) has these doubts. The single point of the bound molecule has a force of 0.12 eV/Å, where the run that made its structure had 0.03. That run had no spin, and the single point has moments. Its reaction on Cu(111) has these doubts. Its reaction on SiO₂ has these doubts. Another proposed path, which might be lower, came to nothing in DFT."}, {"member": "bare Mo(110)", "note": "By r²SCAN+rVV10, on Mo(110) the precursor binds by 4.8 eV and stays, and is assumed to be taken up at every collision, which is an upper limit, as any barrier on its way in is left out. On Mo(110) its bound state already has a bond far longer than in the gas, and so is partly reacted. On SiO₂ the precursor is taken up by reacting (O–H* + CoCp(CO)₂ → O–Co(CO)₂* + CpH), at under 10^-10 s⁻¹. On SiO₂ that reaction may have an easier way than the one that is given, so the rate may be too low. Its calculated uptake is at least tenfold faster on Mo(110) by all 3 methods. Its binding on Mo(110) has these doubts. The bound molecule has a bond far longer than in the gas (Co–C, by 80%), so it's only loosely called whole. Its binding, and the barriers that count from it, are those of a molecule that has already opened or partly come apart. The single point of the bound molecule has a force of 0.15 eV/Å, where the run that made its structure had 0.02. That run had no spin, and the single point has moments. Its reaction on SiO₂ has these doubts. Another proposed path, which might be lower, came to nothing in DFT.", "rev-vdW-DF2": 15.8, "optB88-vdW": 12.3}, {"member": "bare TiN(100)", "note": "By r²SCAN+rVV10, on TiN(100) the precursor binds by 2.2 eV and stays, and is assumed to be taken up at every collision, which is an upper limit, as any barrier on its way in is left out. On TiN(100) its bound state already has a bond far longer than in the gas, and so is partly reacted. On SiO₂ the precursor is taken up by reacting (O–H* + CoCp(CO)₂ → O–Co(CO)₂* + CpH), at under 10^-10 s⁻¹. On SiO₂ that reaction may have an easier way than the one that is given, so the rate may be too low. Its calculated uptake is at least tenfold faster on TiN(100) by all 3 methods. Its binding on TiN(100) has these doubts. The bound molecule has a bond far longer than in the gas (Co–C, by 115%), so it's only loosely called whole. Its binding, and the barriers that count from it, are those of a molecule that has already opened or partly come apart. Its reaction on SiO₂ has these doubts. Another proposed path, which might be lower, came to nothing in DFT.", "rev-vdW-DF2": 15.8, "optB88-vdW": 12.3}, {"member": "bare W(110)", "note": "By r²SCAN+rVV10, on W(110) the precursor binds by 5.1 eV and stays, and is assumed to be taken up at every collision, which is an upper limit, as any barrier on its way in is left out. On W(110) its bound state already has a bond far longer than in the gas, and so is partly reacted. On SiO₂ the precursor is taken up by reacting (O–H* + CoCp(CO)₂ → O–Co(CO)₂* + CpH), at under 10^-10 s⁻¹. On SiO₂ that reaction may have an easier way than the one that is given, so the rate may be too low. Its calculated uptake is at least tenfold faster on W(110) by all 3 methods. Its binding on W(110) has these doubts. The bound molecule has a bond far longer than in the gas (Co–C, by 110%), so it's only loosely called whole. Its binding, and the barriers that count from it, are those of a molecule that has already opened or partly come apart. Its reaction on SiO₂ has these doubts. Another proposed path, which might be lower, came to nothing in DFT.", "rev-vdW-DF2": 15.8, "optB88-vdW": 12.3}]}, {"quantity": "the precursor's binding energy on the first clean surface less that on the second, in eV, which is negative where the first binds it more strongly", "methods_and_checks": ["Plane-wave PAW DFT, on periodic slabs. Learned potentials quenched any glass and proposed the poses and paths, and r²SCAN+rVV10 refined the lowest, so it gives the structures, bond lengths and charges. The other functionals' energies are single points on those structures, with hybrids only where the slab has a gap. A lower pose or path may exist, and only a few sorts of first reaction were searched. This method's transition states missed our check against measurements: r²SCAN+rVV10 put 18 of 19, mostly of small molecules on silicon and metals, lower against the gas than experiments do, and was off by 0.38 eV on average (76% of their mean size, or 3.7 decades in a rate at 250 °C), and rev-vdW-DF2 by 0.30 eV (59%). A second check judged r²SCAN+rVV10's mean errors by pass marks that we fixed beforehand. Its measurements are mostly of small molecules, and its desorptions mostly of weakly bound ones, near 200 K. The 55 free-energy barriers to desorption from metals were 22% off, mostly too high, which passes, but is no better than guessing one value for all (rev-vdW-DF2 was 30% off, mostly too low, and misses). Without Au and Ag r²SCAN+rVV10's error is 32%, which would miss. The 31 on bare oxides and graphite were 18% off, which passes (rev-vdW-DF2 was 29% off, and misses). The 20 prefactors of desorption were 1.5 decades off, mostly too high, which only just passes, but is no better than guessing one value for all. The 16 free-energy barriers to a first reaction on metals were 26% off, mostly too low, which misses (rev-vdW-DF2 was 26% off, mostly too low, and misses). The 14 free-energy barriers to a layer's decomposition on metals were 51% off, mostly too high, which misses, and is no better than guessing one value for all (rev-vdW-DF2 was 50% off, and misses). The worst was four times too high, in a perfect layer that left its fragments no free site, and 3 more layers gave no value. The 10 chances that a precursor reacts at a collision were 4.2 decades off, too high in 8, which misses, and is no better than guessing one value for all (rev-vdW-DF2 was 4.0 decades off, too high in 8, and misses). About half of those references are our estimates from the dose that saturates a face, whereas the calculation is for its best site. The 12 chances that H₂ or CH₄ reacts at a collision with a metal were 1.6 decades off, too high in 12, which passes (rev-vdW-DF2 was 1.0 decades off, too high in 10, and passes). The 43 full layers' densities were 27% off, which misses. On metals the outcome was right for 42 of 43 molecules that react on heating, and 18 of 27 that leave whole, which misses. Another 5 of its slowest cases hadn't ended. No rate was checked for a precursor of Mo, Ru or Hf, on a native oxide, or for any precursor on a layer. These are calculated steps on ideal slabs, and no forecast of whether or where a film grows, even where the methods agree. A rule that we built on such steps called 22 of 50 published cases of selective deposition rightly (44%), where always saying “no selectivity” gets 25."], "members": [{"member": "Cu₂O(100) with 5.6 bridging OH per nm² (a model of copper's native oxide)", "note": "Its binding on oxidised Cu has these doubts. No result was reached for scission of its Co–C₅H₅ bond, which might be fast.", "r²SCAN+rVV10": 0.19, "rev-vdW-DF2": 0.17, "optB88-vdW": 0.3, "HSE06-D3(BJ)": 0.09}, {"member": "TiN(111), with a full layer of O in the places of the next N, and H on one O in three", "note": "Our oxidised TiN ends in a closed, ordered layer, in which each O is bonded to three Ti, with no terminal OH or open Ti. In r²SCAN+rVV10 at 250 °C, eight inhibitors reacted 3 to 26 decades more slowly on it than on our amorphous TiO₂, so a real, disordered oxide on TiN may be far more reactive.", "r²SCAN+rVV10": 0.01, "rev-vdW-DF2": -0.01, "optB88-vdW": 0.09}, {"member": "a disordered RuO₂ layer on Ru(0001), with 3.8 OH per nm² (a model of ruthenium's native oxide)", "note": "Its binding on oxidised Ru has these doubts. The bound molecule is an ion, with a Bader charge of +0.8 e and no bond to the face. Its periodic images repel it, so a lone one would bind more strongly.", "r²SCAN+rVV10": -0.06, "rev-vdW-DF2": 0.28, "optB88-vdW": 0.26}, {"member": "bare Co(0001)", "r²SCAN+rVV10": -1.74, "rev-vdW-DF2": -1.71, "optB88-vdW": -1.32}, {"member": "bare Cu(111)", "note": "Its binding on Cu(111) has these doubts. The single point of the bound molecule has a force of 0.12 eV/Å, where the run that made its structure had 0.03. That run had no spin, and the single point has moments.", "r²SCAN+rVV10": -0.36, "rev-vdW-DF2": -0.08, "optB88-vdW": 0.18}, {"member": "bare Mo(110)", "note": "Its binding on Mo(110) has these doubts. The bound molecule has a bond far longer than in the gas (Co–C, by 80%), so it's only loosely called whole. Its binding, and the barriers that count from it, are those of a molecule that has already opened or partly come apart. The single point of the bound molecule has a force of 0.15 eV/Å, where the run that made its structure had 0.02. That run had no spin, and the single point has moments.", "r²SCAN+rVV10": -3.83, "rev-vdW-DF2": -3.56, "optB88-vdW": -2.95}, {"member": "bare TiN(100)", "note": "Its binding on TiN(100) has these doubts. The bound molecule has a bond far longer than in the gas (Co–C, by 115%), so it's only loosely called whole. Its binding, and the barriers that count from it, are those of a molecule that has already opened or partly come apart.", "r²SCAN+rVV10": -1.21, "rev-vdW-DF2": -1.05, "optB88-vdW": -0.96}, {"member": "bare W(110)", "note": "Its binding on W(110) has these doubts. The bound molecule has a bond far longer than in the gas (Co–C, by 110%), so it's only loosely called whole. Its binding, and the barriers that count from it, are those of a molecule that has already opened or partly come apart.", "r²SCAN+rVV10": -4.11, "rev-vdW-DF2": -3.7, "optB88-vdW": -3.01}], "agreement": {"margin": 0.05, "all methods": {"on_each_member's_sign": {"agree": 5, "disagree": 2, "too_close_to_tell": 1}, "on_each_pair's_order": {"agree": 25, "disagree": 3}}, "rev-vdW-DF2 against r²SCAN+rVV10": {"on_each_member's_sign": {"agree": 6, "disagree": 1, "too_close_to_tell": 1}, "on_each_pair's_order": {"agree": 26, "disagree": 2}, "mean_difference": 0.181, "mean_absolute_difference_as_percent_of_the_mean_size": 13.3, "mean_absolute_difference_in_changes_between_members_as_percent_of_their_mean_size": 10.3}, "optB88-vdW against r²SCAN+rVV10": {"on_each_member's_sign": {"agree": 5, "disagree": 2, "too_close_to_tell": 1}, "on_each_pair's_order": {"agree": 25, "disagree": 2, "too_close_to_tell": 1}, "mean_difference": 0.463, "mean_absolute_difference_as_percent_of_the_mean_size": 32.1, "mean_absolute_difference_in_changes_between_members_as_percent_of_their_mean_size": 21.7}}}]}